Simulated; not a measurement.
{"formula": "Ir6Ga3Sn2B2", "space_group": "P-62m", "property": "Mössbauer parameters", "of": {"nucleus": "193Ir"}, "method": {"name": "r²SCAN", "program": "dft", "known_error": "These runs use's own PAW data, which differ from the ground state's."}, "notes": ["Spin–orbit coupling is left out, which can move the gradients at and beside Ir and Sn. In our tests it moved some heavy elements' by next to nothing, and Bi's in Bi₂Se₃ by over half."], "values": {"sites": {"Ir": {"isomer_shift_mm_per_s": -0.3, "quadrupole_splitting_mm_per_s": -4.12, "Vzz_1e21_V_per_m2": -24.8, "asymmetry": 0.69, "Vzz_axis": "at 38° to its shortest bond (to B)"}}}, "structure": {"cell": {"a": 6.394, "c": 5.543}, "sites": [["Ir", "6i", 0.2629, 0, 0.2509], ["Ga", "3f", 0.599, 0, 0], ["Sn", "2d", "1/3", "2/3", 0.5], ["B", "1a", 0, 0, 0], ["B", "1b", 0, 0, 0.5]], "relaxed_in": "r²SCAN", "starting_structure": "a calculated one, made by putting other elements into a structure from the Materials Project or the Crystallography Open Database and relaxing it with the learned potential PET-OMat"}, "ground_state": {"method": "r²SCAN", "program": "dft", "energy_above_hull_meV_per_atom": 0, "magnetic_order": "none"}, "notes_on_the_results": {"notes": ["The parameters are for atoms at rest. Velocities are for the γ ray of 73 keV. The splitting has the sign of eQVzz, for the ground level's tabulated quadrupole moment Q of +751 mb (Stone, IAEA, INDC(NDS)-0833, 2021).", "By Löwdin's projections in the DFT code, Ir's d orbitals hold 8.04 electrons, and dxy + dx²−y² − (dxz + dyz)/2 − dz² is +0.13, with z along the axis of Vzz. These counts move charge from anions to cations, so they compare only between sites with like neighbours, and to about 0.03 electron. A positive imbalance makes Vzz more positive, but uneven p orbitals, which aren't counted, often outweigh it.", "The isomer shift is against Ir metal, from the density at the nucleus by a straight line that is fitted to the measured shifts of 7 sites. So few sites make the known error itself unsure, and five of them are complex ions, which we calculated in salts of our own choice."]}, "run_times": {"this_property": ["r²SCAN single point with electric field gradients (13 atoms, 1,200 k-points): 1.9 min on 4 vCPUs (Intel Xeon).", "r²SCAN single point with electric field gradients on a coarser k-mesh as a check (13 atoms, 576 k-points): 38 s on 4 vCPUs (Intel Xeon).", "r²SCAN single point (13 atoms, 576 k-points): 45 s on 4 vCPUs (AMD EPYC).", "Together these used 13 vCPU-minutes."]}}